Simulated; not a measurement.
{"formula": "RhGa", "space_group": "Pm-3m", "property": "relaxed structure and ground state", "method": {"name": "PBE", "program": "VASP 6.6.1", "in_general": "The crystal is relaxed with density functional theory in VASP, a plane-wave PAW code, using PBE, a GGA functional, with spin. DFT starts from a learned potential's guess (PET-MAD or PET-OMat) where that lies near the starting structure, and from the starting structure too where the guess goes far. A few collinear magnetic orders are tried wherever a moment survives, and the relaxation keeps the starting symmetry unless such an order lowers it. All this is at 0 K, for perfectly ordered crystals, without zero-point energy, spin–orbit coupling, a Hubbard U or long-range dispersion forces. VASP gives the energies, forces and stresses, and our own optimiser moves the atoms and the cell, with the stress corrected for the finite cutoff."}, "structure": {"cell": {"a": 3.038}, "sites": [["Rh", "1a", 0, 0, 0], ["Ga", "1b", 0.5, 0.5, 0.5]], "relaxed_in": "PBE", "starting_structure": "a measured one from the Crystallography Open Database", "before_relaxation": {"space_group": "Pm-3m", "cell": {"a": 3.003}, "sites": [["Rh", "1a", 0, 0, 0], ["Ga", "1b", 0.5, 0.5, 0.5]]}}, "values": {"volume_Å3_per_atom": 14.01, "density_g_per_cm3": 10.23, "formation_energy_eV_per_atom": -0.657, "band_gap_eV": 0.0, "magnetic_order": "none"}, "measured": ["Measured at an unlisted temperature: a = 3.003 Å (Schulz et al., Journal of Phase Equilibria, 1991; COD 1540930). The relaxed volume is 3.5% larger."], "notes_on_the_results": {"notes": ["Relaxed RhGa: space group Pm-3m, 2 atoms in the primitive cell, 14.01 Å³ per atom, 10.23 g/cm³", "Neighbours: Rh has 8 Ga at 2.63 Å and 6 Rh at 3.04 Å. Ga has 8 Rh at 2.63 Å and 6 Ga at 3.04 Å.", "Formation energy: −0.657 eV per atom, from fcc Rh (space group Fm-3m) and α-Ga (space group Cmce).", "Magnetism: no moments. No lower state came from starting with parallel spins.", "Band gap (PBE): none, so it is a metal. The density of states at the Fermi level, averaged over about 0.1 eV, is 0.33 per eV per atom."]}, "run_times": {"this_calculation": ["VASP, PBE single point, 3 runs (2 atoms, light settings): from 12 s (1,372 k-points, spin-polarised) to 13 s (1,372 k-points) on 16 vCPUs (AMD EPYC), summing to 38 s.", "The learned potential PET-OMat, finite-difference Hessian to precondition DFT's relaxation, 2 runs (2 atoms): 7 to 13 s each on 4 vCPUs (Intel Xeon).", "VASP, PBE relaxation, 2 runs (2 atoms, 2 steps): 16 s (4,000 k-points) and 17 s (13×13×13 k-mesh) on 16 vCPUs (AMD EPYC).", "VASP, PBE single point with band energies (2 atoms, 1,458 k-points, bands at 140 k-points): 10 s on 16 vCPUs (Intel Xeon).", "Together these used 23 vCPU-minutes."]}}